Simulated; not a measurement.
{"formula": "Bi", "space_group": "Im-3m", "property": "surface energy and work function", "of": {"face": "(1 0 0)", "termination": "half a plane of Bi, with Bi at 1.97 Å beneath it as cut"}, "method": {"name": "r²SCAN+rVV10 on a slab", "program": "dft"}, "notes": ["The cut leaves half of one plane on each side, and a face that ends in a whole plane can have very different values.", "The cut breaks 25.8 Bi–Bi (3.41 Å) bonds per nm², for the two new faces together.", "The slab is bare and stoichiometric. A learned potential (PET-OMat) chose its cut and starting positions, from which r²SCAN+rVV10 relaxed it, with its middle held.", "The values leave out spin–orbit coupling."], "caution": "Some of these results are doubtful; see the notes after them.", "structure": {"cell": {"a": 3.939}, "sites": [["Bi", "2a", 0, 0, 0]], "relaxed_in": "r²SCAN+rVV10", "starting_structure": "a calculated one from the Materials Project", "slab": {"atoms": 16, "thickness_A": 15.8, "surface_cell": {"a": 5.57, "b": 5.57, "gamma": 90.0}}}, "values": {"surface_energy_J_per_m2": null, "work_function_eV": null}, "ground_state": {"method": "r²SCAN+rVV10", "program": "dft", "energy_above_hull_meV_per_atom": 187, "magnetic_order": "none"}, "notes_on_the_results": {"notes": ["More than 3.5 Å below the face, neighbouring atoms move 0.7 Å against each other as the slab relaxes, so it may no longer be a piece of this crystal. So its figures are unreliable, and none is given as a value.", "The remaining notes are on the crystal's structure and ground state.", "Another structure of this formula, a measured one (COD 9009658) in space group R-3m, lies 187 meV per atom below the crystal."], "on_the_method": {"known_error": "None applies, since it gives no value."}}, "run_times": {"this_property": ["The learned potential PET-OMat, first guess at the structure, which DFT may not use (1 atom): 7 s on 4 vCPUs (AMD EPYC).", "The learned potential PET-OMat, screening and relaxations of candidate slabs, 2 runs (at most 112 atoms): 13 s (1 face) and 56 s (7 faces) on 16 vCPUs.", "r²SCAN+rVV10 relaxation in a fixed cell, 2 runs (cell with vacuum): 10 s (8 atoms, 100 k-points, 5 steps) and 12 s (16 atoms, 49 k-points, 4 steps) on 16 vCPUs (AMD EPYC).", "r²SCAN+rVV10 single point, 3 runs: from 18 s (1 atom, 6,468 k-points) to 25 s (2 atoms, 3,300 k-points) on 4 vCPUs (AMD EPYC), summing to 62 s.", "r²SCAN+rVV10 single point (16 atoms, 100 k-points, cell with vacuum): 19 s on 16 vCPUs (AMD EPYC).", "Together these used 34 vCPU-minutes.", "These runs were for 2 cuts of its faces together."]}}